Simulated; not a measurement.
{"formula": "NbPd2Pt", "space_group": "Pmmn", "property": "orbital make-up of the electronic states", "method": {"name": "r²SCAN, with Löwdin's projections of the states", "program": "our DFT code", "known_error": "In our tests on 61 crystals, our DFT code and VASP agreed within 0.05 eV on a centre and 1 point on a share nine times in ten, but another choice of orbitals often changes a share by 10 to 60% of itself, and typically moves a centre by 0.1 eV, or by 0.3 for an early metal's d and 0.7 for a metal's p."}, "notes": ["Our DFT code projects the states on free atoms' orbitals, made orthogonal by Löwdin's method, and our own script averages over energy, so counts and shares are approximate.", "A shell's centre is the mean energy of the middle 80% of its filled states, over all its element's atoms, and its marks are the means around their 10% and 90% points. Its count includes its share of the bonds, so a formally empty shell has one too.", "Energies are from the Fermi level, and states are counted down to −12 eV, or −17 for Nb 4d. A shell may have gaps between its marks, so its centre is a mean and needn't be a level. Weight in a distant band can pull a mark far out, and the centre too.", "Densities of states are of both spins, and are converged to about 5%, except beside narrow peaks and in dips. Those at the Fermi level are averaged over about 0.1 eV, so beside a steep edge they take in its tail.", "The rest of the states lies in shells that aren't named, such as most elements' outer s, or in no orbital, as between the atoms. Most metals' empty p shells aren't projected on, so their neighbours' counts and shares take in part of that weight.", "These states are calculated without spin–orbit coupling, which would split Pt 5d."], "values": {"filled_shells": {"Nb 4d": {"electrons_per_atom": 4.0, "centre_eV": -3.12, "lower_mark_eV": -5.8, "upper_mark_eV": -0.5}, "Pd 4d": {"electrons_per_atom": 9.2, "centre_eV": -3.36, "lower_mark_eV": -5.5, "upper_mark_eV": -1.3}, "Pt 5d": {"electrons_per_atom": 8.9, "centre_eV": -3.79, "lower_mark_eV": -5.6, "upper_mark_eV": -1.3}}, "states_at_the_fermi_level_per_eV_per_atom": 0.54, "mean_states_per_eV_per_atom_in_ranges_from_the_fermi_level": {"−1.5 to 0 eV": 0.82, "−0.3 to 0 eV": 0.62, "0 to 0.3 eV": 0.53, "0 to 1.5 eV": 0.56}, "shares_at_the_fermi_level_percent": {"Nb 4d": 42, "Pd 4d": 23, "Pt 5d": 15, "the rest": 21}, "states_at_the_fermi_level_per_eV_per_atom_of_its_element": {"Nb 4d": 0.9, "Pd 4d": 0.25, "Pt 5d": 0.32}}, "structure": {"origin_choice": 2, "cell": {"a": 4.578, "b": 5.494, "c": 4.91}, "sites": [["Nb", "2a", 0.25, 0.25, 0.1483], ["Pd", "4e", 0.25, 0.5001, 0.6558], ["Pt", "2b", 0.25, 0.75, 0.1523]], "relaxed_in": "r²SCAN", "starting_structure": "a calculated one from the Open Quantum Materials Database"}, "ground_state": {"method": "r²SCAN", "program": "our DFT code", "energy_above_hull_meV_per_atom": 6, "magnetic_order": "none"}, "notes_on_the_results": {"notes": ["Within 1.5 eV of the Fermi level the density of states, per eV and atom and averaged over about 0.1 eV, is highest (1.28) at −1.10 eV. Within 1.5 eV of the Fermi level it is lowest (0.41) at −0.50 eV."]}, "run_times": {"this_property": ["Our DFT code, r²SCAN single point with density of states (8 atoms, 392 k-points, 2,352-point k-mesh for the density of states): 25 s on 16 vCPUs (AMD EPYC)."]}}